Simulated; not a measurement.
{"property": "formation energy and charge levels of a defect in a 2D semiconductor or insulator", "host": "monolayer PtSe₂ (1T)", "formula": "PtSe2", "defect": "Mg on a site of Pt", "symbol": "Mg_Pt", "series": ["Atoms on a site of Pt, in monolayer PtSe₂, with what is put in changing", "Monolayers with Mg on the site of a cation, with the host changing"], "method": "Plane-wave PAW DFT in our DFT code, on a free-standing monolayer that repeats only in its plane, with no symmetry and no vibrations. r²SCAN+rVV10 made 71 rough relaxations in a cell of 36 sites at one k-point, from different sites, remade bonds, random moves and net spins, and from the lowest neutral shapes among 120 relaxations in a learned potential. The search had no starts from the learned potential PET-MAD. In 3,051 other cases its starts gave a neutral form over 0.1 eV (4% of a typical gap) below the other first starts' in 1.0%, and such a form of another defect in 2.4%. That test covered only neutral states. r²SCAN+rVV10 relaxed the lowest few at each charge in the main cell of 75 sites at Γ, and HSE06, which has no dispersion here, relaxed the lowest few of those, and each charge's shape at the next. r²SCAN+rVV10 also tried HSE06's lowest. rev-vdW-DF2 relaxed only r²SCAN+rVV10's lowest, or failing that HSE06's. Each of these three functionals has its own lattice, which is held. Forces were brought under 0.025 eV/Å. The charges from −2 to +2 were tried. The screened hybrid is a single point on HSE06's structure. It is r²SCAN with a share of exact exchange that follows the sheet's calculated screening, from 6% at short range to 100% at long range. Spin–orbit coupling is only in the values that name it, which are single points with any moment along the normal. Each listed charge's lowest state in the main cell was tested by our DFT code's search for lower electronic states. A charged cell is corrected to a lone defect by our own form of the dielectric-slab correction (after Komsa and others, Phys. Rev. X 4, 031044), with r²SCAN+rVV10's static polarisabilities and the far atoms' potentials.", "lab_check_and_known_error": "This kind missed its lab check for levels, sites and ionisation energies, and passed it for the type of doping. The levels were measured by tunnelling in Mo and W dichalcogenides on substrates, while these sheets are free, and are themselves uncertain by 0.1 to 0.35 eV. With spin–orbit shifts added, HSE06's one-electron levels missed 21 measured depths by 0.30 eV on average (14% of the gap, against a mark of 10%), mostly by being shallower, and ordered 87% of clearly different pairs rightly. Its charge transition levels missed 12 by 0.29 eV (15%), the screened hybrid's by 0.27 (14%), and both ordered only 55% rightly. HSE06 had the measured type of doping in 24 of 26 cases, and the site, shape or spin in 10 of 14, some of them measured on thicker crystals, and two hosts' ionisation energies missed by 3% on average. Before doubtful measurements were set aside those were 25 of 29, 10 of 15 and, for three hosts, 6%. No formation energy was checked against a measurement. In r²SCAN+rVV10, and mostly in Mo and W dichalcogenides, a cell about twice as large moved formation energies and levels by 0.02 eV on average (under 1% of the mean energy or gap), though a shallow carrier's can move by 0.2. In that functional VASP repeated 49 formation energies to 0.02 eV on average (0.7% of their mean size), and 99 levels to under 0.01 eV (0.3% of the gap). In 59 cases from across this kind, a search with three times the starts found an HSE06 state that was over 0.1 eV lower (4% of a typical gap) at 10 of 195 charges, by up to 0.85 eV, though at none in a Mo or W dichalcogenide.", "definitions": "A defect counts as named while its guests stay near their sites and no other atom leaves its own by most of a bond. Other defects of the same atoms, such as swaps, weren't searched in full. Charge transition levels are thermodynamic, between the lowest shapes and spins found at each charge, and include the weakly screened energy of charging a sheet in vacuum. Of the band gaps, only the screened hybrid's and G₀W₀'s have that energy too, so a level just beyond another method's edge (a negative depth) can be inside a free sheet's gap. The screened hybrid's depths can be a few tenths of an eV too large, as its gap is mostly wider than G₀W₀'s and lacks spin–orbit coupling. A substrate or a dielectric would narrow the gap, and make donors and acceptors shallower. A carrier spreads over the cell if its mean weight on the outer half of the atoms is over 60% of that on all. A charge that is only such a carrier isn't counted, and a method that doesn't hold a charge has no value for its levels. A defect that is positive at mid-gap acts as a donor, and one that is negative as an acceptor, while a neutral one may still be a deep trap. There two charges are given where a level lies within 0.1 eV, and a neutral defect's spread carrier counts as given up. The screening length is 2π times the in-plane polarisability. One-electron levels are Kohn–Sham eigenvalues above that method's valence band, aligned by the far atoms with no charge correction. They're among the ten bands on either side of the last filled one, less those that spread over the cell. Without spin or spin–orbit coupling each holds two electrons. HSE06's solid reservoirs have r²SCAN+rVV10's cells, which are scaled to its own minimum unless they hold layers, chains or molecules. In a limit that is rich in one of the host's elements, the monolayer sets the other's, and no further compound is considered. A method in which the monolayer is unstable against its elements has no such limits. Heights count from the bent sheet, and nearest atoms are in Å from the defect's middle, with z along the normal. Moments are Hirshfeld's. A small v is a vacancy.", "notes": ["HSE06 suits metals poorly, so its formation energies that rest on metallic Pt are less sure, though the levels don't rest on that. In HSE06, r²SCAN+rVV10 and rev-vdW-DF2 that metal has a cohesion of about 4.9, 6.1 and 5.9 eV an atom.", "Mg_Pt(+2) fits the model of its charge poorly, so its correction is less sure.", "Mg_Pt(+1) is counted, in r²SCAN+rVV10 and the runs that start from it, with another shape. There: One Mg lies on a site of Pt, with 6 Se at 2.72 (×3), 2.73 and 2.75 (×2) Å.", "Mg_Pt(0) has its Mg 0.01 Å from the site in r²SCAN+rVV10, from which rev-vdW-DF2 starts, against HSE06's 0.41.", "Mg_Pt(0) ended with other moments in r²SCAN+rVV10 with spin–orbit coupling than it started with.", "In the screened hybrid the charge +1 is stable over less than 0.15 eV, which is within the method's error."], "host_values": {"lattice_constants_Å": {"HSE06": [3.692], "r²SCAN+rVV10": [3.684], "rev-vdW-DF2": [3.719]}, "bonds_in_HSE06_Å": {"Pt–Se": [2.5]}, "band_gap_eV": {"HSE06": 1.98, "screened hybrid": 2.47, "r²SCAN+rVV10": 1.57, "rev-vdW-DF2": 1.3, "r²SCAN+rVV10 with spin–orbit coupling": 1.4, "G₀W₀ from r²SCAN, on HSE06's structure": 2.35}, "valence_band_from_the_vacuum_eV": {"HSE06": -6.13, "screened hybrid": -6.44, "r²SCAN+rVV10": -5.95, "rev-vdW-DF2": -5.86, "r²SCAN+rVV10 with spin–orbit coupling": -5.75}, "static_screening_length_in_r²SCAN+rVV10_Å": 45.9, "formation_energy_eV_per_formula_unit": {"HSE06": -1.55, "r²SCAN+rVV10": -1.06, "rev-vdW-DF2": -0.88}}, "formation_energy_when_neutral_eV": {"caution": "Some of these results are doubtful; see the notes after them.", "from hcp Mg and fcc Pt": {"HSE06": 0.74, "r²SCAN+rVV10": 0.03, "rev-vdW-DF2": -0.04}, "on the two limits": "They are lower bounds, since a guest's own compounds with the host's elements may form first, which can raise them by several eV.", "Pt-rich, with Mg from hcp Mg": {"HSE06": 0.74, "r²SCAN+rVV10": 0.03, "rev-vdW-DF2": -0.04}, "Se-rich, with Mg from hcp Mg": {"HSE06": -0.81, "r²SCAN+rVV10": -1.03, "rev-vdW-DF2": -0.92}, "notes_on_the_results": {"caution": ["The defect overlaps its images, so this value depends on the cell's size. In r²SCAN+rVV10 it moves by +0.17 eV from Γ to the zone's boundary."]}}, "charge_with_the_Fermi_level_at_mid_gap": {"HSE06": "-1", "screened hybrid": "-1", "r²SCAN+rVV10": "0 or -1", "rev-vdW-DF2": "0 or -1"}, "charges_stable_within_the_gap": {"HSE06": [0, -1, -2], "screened hybrid": [1, 0, -1, -2]}, "charge_transition_levels": [{"transition": "(+2/+1)", "caution": "Some of these results are doubtful; see the notes after them.", "from_the_vacuum_eV": {"HSE06": -6.4, "screened hybrid": -6.46, "r²SCAN+rVV10": -6.83, "rev-vdW-DF2": -6.84, "r²SCAN+rVV10 with spin–orbit coupling": -7.03}, "above_the_valence_band_eV": {"HSE06": -0.27, "screened hybrid": -0.01, "r²SCAN+rVV10": -0.88, "rev-vdW-DF2": -0.98, "r²SCAN+rVV10 with spin–orbit coupling": -1.28}, "below_the_conduction_band_eV": {"HSE06": 2.25, "screened hybrid": 2.49, "r²SCAN+rVV10": 2.45, "rev-vdW-DF2": 2.29, "r²SCAN+rVV10 with spin–orbit coupling": 2.67}, "notes_on_the_results": {"caution": ["At the charge +1, r²SCAN+rVV10 has another shape or spin than HSE06, and rev-vdW-DF2 starts from that."]}}, {"transition": "(+1/0)", "caution": "Some of these results are doubtful; see the notes after them.", "from_the_vacuum_eV": {"HSE06": -6.14, "screened hybrid": -6.36, "r²SCAN+rVV10": -6.12, "rev-vdW-DF2": -6.02, "r²SCAN+rVV10 with spin–orbit coupling": -6.06}, "above_the_valence_band_eV": {"HSE06": -0.01, "screened hybrid": 0.08, "r²SCAN+rVV10": -0.17, "rev-vdW-DF2": -0.16, "r²SCAN+rVV10 with spin–orbit coupling": -0.31}, "below_the_conduction_band_eV": {"HSE06": 1.99, "screened hybrid": 2.39, "r²SCAN+rVV10": 1.74, "rev-vdW-DF2": 1.46, "r²SCAN+rVV10 with spin–orbit coupling": 1.71}, "notes_on_the_results": {"caution": ["At the charge +1, r²SCAN+rVV10 has another shape or spin than HSE06, and rev-vdW-DF2 starts from that."]}}, {"transition": "(0/-1)", "from_the_vacuum_eV": {"HSE06": -5.36, "screened hybrid": -5.36, "r²SCAN+rVV10": -5.24, "rev-vdW-DF2": -5.2, "r²SCAN+rVV10 with spin–orbit coupling": -5.15}, "above_the_valence_band_eV": {"HSE06": 0.77, "screened hybrid": 1.08, "r²SCAN+rVV10": 0.71, "rev-vdW-DF2": 0.67, "r²SCAN+rVV10 with spin–orbit coupling": 0.6}, "below_the_conduction_band_eV": {"HSE06": 1.21, "screened hybrid": 1.39, "r²SCAN+rVV10": 0.87, "rev-vdW-DF2": 0.64, "r²SCAN+rVV10 with spin–orbit coupling": 0.8}}, {"transition": "(-1/-2)", "from_the_vacuum_eV": {"HSE06": -4.58, "screened hybrid": -4.5, "r²SCAN+rVV10": -4.38, "rev-vdW-DF2": -4.34, "r²SCAN+rVV10 with spin–orbit coupling": -4.3}, "above_the_valence_band_eV": {"HSE06": 1.55, "screened hybrid": 1.94, "r²SCAN+rVV10": 1.57, "rev-vdW-DF2": 1.52, "r²SCAN+rVV10 with spin–orbit coupling": 1.45}, "below_the_conduction_band_eV": {"HSE06": 0.43, "screened hybrid": 0.53, "r²SCAN+rVV10": 0.0, "rev-vdW-DF2": -0.22, "r²SCAN+rVV10 with spin–orbit coupling": -0.05}}], "agreement_of_the_methods": "HSE06, r²SCAN+rVV10 and rev-vdW-DF2 disagree on the sign of the formation energy from the elements, and span 0.78 eV, or 105% of the largest. HSE06, screened hybrid, r²SCAN+rVV10 and rev-vdW-DF2 agree on its charge at mid-gap, though a level lies close to there. From the vacuum, the 4 functionals' (+2/+1) levels span 0.44 eV, or 22% of HSE06's gap. From the vacuum, the 4 functionals' (+1/0) levels span 0.34 eV, or 17% of HSE06's gap. From the vacuum, the 4 functionals' (0/-1) levels span 0.16 eV, or 8% of HSE06's gap. From the vacuum, the 4 functionals' (-1/-2) levels span 0.24 eV, or 12% of HSE06's gap.", "states": [{"charge": 2, "method": "HSE06", "net_spin_μB": 0, "structure": "One Se lies 1.34 Å along the normal and 0.18 Å sideways from a site of Pt, with 2 Se at 2.40 Å and 1 Mg at 2.63 Å. From it, that site's other neighbours are 3 Se at 3.80 (×2) and 3.91 Å. One Mg lies 1.29 Å along the normal from a site of Pt, with 4 Se at 2.54 (×3) and 2.63 Å. A site of Se is empty, and around it Pt–Pt is 3.79 Å, against 3.69 Å in the perfect sheet. Those two sites are 2.50 Å apart.", "Bader_charges_e": ["Se -0.23", "Mg +1.61"], "one_electron_levels_in_the_gap_eV": {"HSE06": ["0.89: empty, 63% on Se, 36% on Pt", "1.50: empty, 57% on Se, 42% on Pt", "1.76: empty, 69% on Se, 30% on Pt"], "r²SCAN+rVV10 with spin–orbit coupling": ["0.35 (×2): empty", "0.88 (×2): empty", "1.13 (×2): empty", "1.33 (×2): empty"]}, "charge_correction_eV": 2.91, "nearest_atoms": ["Se 0.00 -0.41 1.26", "Mg 0.00 -0.55 -1.37", "Se 1.97 -1.77 1.43", "Se -1.97 -1.77 1.43", "Se -2.20 0.69 -1.64", "Se 2.20 0.69 -1.64", "Se 0.00 -3.08 -1.60", "Pt -1.90 2.66 -0.16", "Pt 1.90 2.66 -0.16", "Se 0.00 3.70 -1.39", "Se 1.81 4.68 1.26", "Se -1.81 4.68 1.26", "Se 3.64 1.59 1.23", "Se -3.64 1.59 1.23", "Pt 3.68 -0.57 -0.03", "Pt -3.68 -0.57 -0.03", "Pt 1.84 -3.79 -0.05", "Pt -1.84 -3.79 -0.05"], "next_states_found": [{"higher_by_eV": {"HSE06": 0.74}, "net_spin_μB": 0, "structure": "One Mg lies on a site of Pt, with 6 Se at 2.75 Å."}]}, {"charge": 1, "method": "HSE06", "net_spin_μB": 1, "structure": "One Se lies 1.39 Å along the normal and 0.17 Å sideways from a site of Pt, with 2 Se at 2.41 Å and 1 Mg at 2.61 Å. From it, that site's other neighbours are 3 Se at 3.83 (×2) and 3.93 Å. One Mg lies 1.23 Å along the normal and 0.05 Å sideways from a site of Pt, with 4 Se at 2.53 (×2), 2.55 and 2.61 Å. A site of Se is empty, and around it Pt–Pt is 3.72 Å, against 3.69 Å in the perfect sheet. Those two sites are 2.50 Å apart.", "largest_moments_μB": ["Pt 0.18", "Pt 0.18", "Se 0.17", "Se 0.17"], "Bader_charges_e": ["Se -0.21", "Mg +1.61"], "one_electron_levels_in_the_gap_eV": {"HSE06": ["0.54: up, filled, 65% on Se, 34% on Pt", "1.33: up, empty, 57% on Se, 42% on Pt", "1.75: up, empty, 70% on Se, 29% on Pt", "1.24: down, empty, 62% on Se, 38% on Pt", "1.78: down, empty, 68% on Se, 31% on Pt", "1.85: down, empty, 57% on Se, 42% on Pt"], "r²SCAN+rVV10 with spin–orbit coupling": ["0.03: empty", "0.14: empty", "0.21: empty"]}, "charge_correction_eV": 0.74, "nearest_atoms": ["Se 0.00 -0.41 1.31", "Mg 0.00 -0.54 -1.31", "Se 1.98 -1.78 1.44", "Se -1.98 -1.78 1.44", "Se 2.19 0.67 -1.65", "Se -2.19 0.67 -1.65", "Se 0.00 -3.08 -1.58", "Pt -1.86 2.65 -0.18", "Pt 1.86 2.65 -0.18", "Se 0.00 3.70 -1.42", "Se 3.62 1.58 1.23", "Se -3.62 1.58 1.23", "Se -1.81 4.68 1.22", "Se 1.81 4.68 1.22", "Pt 3.67 -0.58 -0.03", "Pt -3.67 -0.58 -0.03", "Pt 1.83 -3.80 -0.03", "Pt -1.83 -3.80 -0.03"], "next_states_found": [{"higher_by_eV": {"HSE06": 0.18}, "net_spin_μB": 1, "structure": "One Mg lies 0.26 Å along the normal from a site of Pt, with 6 Se at 2.63, 2.66, 2.71 and 2.81 (×3) Å."}]}, {"charge": 0, "method": "HSE06", "net_spin_μB": 2, "structure": "One Mg lies 0.41 Å along the normal from a site of Pt, with 6 Se at 2.62 (×3) and 2.85 (×3) Å.", "largest_moments_μB": ["Se 0.35", "Se 0.35", "Se 0.35", "Se 0.07", "Se 0.07", "Se 0.07"], "Bader_charges_e": ["Mg +1.62"], "one_electron_levels_in_the_gap_eV": {"HSE06": ["0.65 (×2): down, empty, 81% on Se, 16% on Pt"], "r²SCAN+rVV10 with spin–orbit coupling": ["0.06 (×2): filled", "0.24 (×2): empty"]}, "nearest_atoms": ["Mg 0.00 0.00 -0.49", "Se 0.00 2.22 1.30", "Se -1.93 -1.11 1.30", "Se 1.93 -1.11 1.30", "Se 2.07 1.19 -1.56", "Se 0.00 -2.39 -1.56", "Se -2.07 1.19 -1.56", "Pt -1.84 3.18 -0.06", "Pt 1.84 -3.19 -0.06", "Pt 3.68 0.00 -0.06", "Pt 1.84 3.18 -0.06", "Pt -1.83 -3.19 -0.06", "Pt -3.68 0.00 -0.06"], "next_states_found": [{"higher_by_eV": {"HSE06": 0.11}, "net_spin_μB": 0, "structure": "One Mg lies on a site of Pt, with 6 Se at 2.67 (×2), 2.69 (×2) and 2.78 (×2) Å."}]}, {"charge": -1, "method": "HSE06", "net_spin_μB": 1, "structure": "One Mg lies on a site of Pt, with 6 Se at 2.66 (×2) and 2.72 (×4) Å.", "largest_moments_μB": ["Se 0.13", "Se 0.12", "Se 0.12", "Se 0.12"], "Bader_charges_e": ["Mg +1.63"], "one_electron_levels_in_the_gap_eV": {"HSE06": ["0.23 (×2): up, filled, 84% on Se, 14% on Pt", "0.03: down, filled, 84% on Se, 13% on Pt", "0.08: down, filled, 84% on Se, 12% on Pt", "0.28: down, filled, 83% on Se, 14% on Pt", "0.66: down, empty, 80% on Se, 16% on Pt"], "r²SCAN+rVV10 with spin–orbit coupling": ["0.10: filled", "0.17: filled", "0.28: filled", "0.40: empty"]}, "charge_correction_eV": 0.79, "nearest_atoms": ["Mg 0.00 0.00 -0.01", "Se -1.97 -1.14 1.36", "Se 1.98 1.14 -1.37", "Se 2.02 -1.13 1.43", "Se 0.03 2.31 1.43", "Se -2.01 1.14 -1.44", "Se -0.02 -2.31 -1.44", "Pt -1.82 3.16 0.00", "Pt 1.83 -3.16 0.00", "Pt -1.86 -3.20 -0.04", "Pt -3.71 -0.01 -0.04", "Pt 1.87 3.21 0.03", "Pt 3.71 0.01 0.03"]}, {"charge": -2, "method": "HSE06", "net_spin_μB": 0, "structure": "One Mg lies on a site of Pt, with 6 Se at 2.68 Å.", "Bader_charges_e": ["Mg +1.64"], "one_electron_levels_in_the_gap_eV": {"HSE06": ["0.06: filled, 90% on Se, 8% on Pt", "0.13 (×2): filled, 85% on Se, 12% on Pt", "0.40 (×2): filled, 82% on Se, 15% on Pt"], "r²SCAN+rVV10 with spin–orbit coupling": ["0.07 (×2): filled", "0.11 (×2): filled", "0.27 (×2): filled", "0.45 (×2): filled"]}, "charge_correction_eV": 3.09, "nearest_atoms": ["Mg 0.00 0.00 0.00", "Se 0.00 -2.29 -1.39", "Se 0.00 2.30 1.39", "Se 1.99 1.15 -1.39", "Se 1.99 -1.15 1.39", "Se -1.99 -1.15 1.39", "Se -1.99 1.15 -1.39", "Pt 1.85 -3.21 0.00", "Pt 1.85 3.21 0.00", "Pt -1.85 -3.21 0.00", "Pt -3.71 0.00 0.00", "Pt -1.85 3.21 0.00", "Pt 3.71 0.00 0.00"]}], "run_times": ["r²SCAN+rVV10 single point in our DFT code (36 atoms): 16 s on 4 vCPUs (AMD EPYC).", "r²SCAN+rVV10 rough relaxations of the search, up to eight in turn, in our DFT code, 20 runs (36 atoms): 34 to 1,093 s each on 4 vCPUs (AMD EPYC 9755).", "relaxations with a learned potential, and not DFT (36 atoms): 11 s on one shared H100.", "r²SCAN+rVV10 single point in our DFT code, 7 runs (75 atoms): 33 to 254 s each on 16 vCPUs (AMD EPYC, AMD EPYC 9755).", "r²SCAN+rVV10 relaxation in our DFT code, 12 runs (75 atoms): 96 to 780 s each on 16 vCPUs (AMD EPYC 9755, Intel Xeon 6975P-C).", "HSE06 single point in our DFT code (75 atoms): 15 s on one H200.", "HSE06 relaxation in our DFT code, 13 runs (75 atoms): 12 to 23 s each on one H100.", "HSE06 search for a lower electronic state in our DFT code, 6 runs (75 atoms): 25 to 84 s each on one H100.", "r²SCAN+rVV10 search for a lower electronic state in our DFT code, 7 runs (75 atoms): 293 to 1,596 s each on 16 vCPUs (AMD EPYC 9755).", "screened hybrid single point in our DFT code (75 atoms): 23 s on one H200.", "screened hybrid single point with a search for a lower electronic state in our DFT code, 5 runs (75 atoms): 40 to 96 s each on one H100.", "rev-vdW-DF2 single point in our DFT code (75 atoms): 21 s on 16 vCPUs (AMD EPYC).", "rev-vdW-DF2 relaxation with a search for a lower electronic state in our DFT code, 5 runs (75 atoms): 56 to 225 s each on 16 vCPUs (AMD EPYC 9755, Intel Xeon 6975P-C).", "r²SCAN+rVV10 spin–orbit single point in our DFT code (75 atoms): 12 s on one H100.", "r²SCAN+rVV10 spin–orbit single point with a search for a lower electronic state in our DFT code, 5 runs (75 atoms): 20 to 40 s each on one H100."]}